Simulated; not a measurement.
{"formula": "NbVGa2", "space_group": "P4/mmm", "property": "optical response and colour of a metal", "method": {"name": "r²SCAN", "program": "dft", "known_error": "In our tests on 21 metals, its reflectance near 633 nm missed the measured one by 4 percentage points in the median, but by 19 to 28 in copper, TiN and AuAl₂, and in an earlier test by 38 in VN."}, "notes": ["The spectrum is that of independent particles, without local fields or spin–orbit coupling. The free electrons' damping isn't calculated, but taken as 0.1 eV. The transitions between bands are smeared by 0.1 eV, and their lifetimes, which would smooth peaks and dips, are left out.", "A reflectance is a flat surface's at normal incidence, and the colour is that of its mirror reflection in daylight. They and ε are means over polarisations. The film is free-standing and has that mean ε, and the sunlight is AM1.5G. The sphere is far smaller than the wavelength, and a value for a range is a mean over photon energy. The dip is the lowest clear local minimum from 390 to 750 nm, and its place is only rough.", "These are the figures of the magnetic order that is given, and can change much with that order. The plasma energy and colour can be far off if the moments are false.", "The lowest plasmon is taken as the first energy at which ε₁ rises through zero with an ε₂ under 2, or under 5 if that zero is sharp. The strongest peak of energy loss can lie far higher. Over 8 eV ε₁ often grazes zero, so the plasmon can be many eV wide, and another zero could have counted. Its energy hasn't been tested against measurement.", "The remaining notes are on the crystal's structure and ground state.", "r²SCAN can give a metal moments that are too large, or that the real one lacks, and can choose the wrong order."], "values": {"unscreened_plasma_energy_of_free_electrons_eV": 4.4, "least_unscreened_plasma_energy_over_polarisations_eV": 3.55, "polarisation_of_plasmon_and_onset": "along c", "lowest_plasmon_eV": 15.84, "interband_onset_eV": null, "reflectance_percent": {"450 nm": 44, "550 nm": 51, "633 nm": 61, "650 nm": 62}, "permittivity_at_633_nm": {"ε1": -7.2, "ε2": 20}, "dip_in_reflectance": {"wavelength_nm": 420, "reflectance_percent": 43}, "interband_ε2": {"0.5 eV": 51, "0.75 eV": 56, "1 eV": 50, "1.25 eV": 40, "1.5 eV": 29, "2 eV": 19, "3 eV": 13, "5 eV": 11}, "plasmonic_quality_−ε1/ε2_at_633_nm": 0.35, "colour_CIELAB": {"L*": 78, "a*": 6, "b*": 9, "C*": 10}, "sunlight_absorbed_by_an_opaque_piece_percent": 40, "daylight_through_a_10_nm_film_percent": 29, "width_of_hyperbolic_range_eV": 0.0, "absorption_of_a_small_sphere_in_water_um2_per_um3": {"400 to 700 nm": 16, "700 to 1350 nm": 4.2}, "mean_interband_ε2_from_800_to_2500_nm": 46}, "structure": {"cell": {"a": 3.876, "c": 4.052}, "sites": [["Nb", "1a", 0, 0, 0], ["V", "1c", 0.5, 0.5, 0], ["Ga", "2e", 0, 0.5, 0.5]], "relaxed_in": "r²SCAN", "starting_structure": "a calculated one from the Alexandria database"}, "ground_state": {"method": "r²SCAN", "program": "dft", "energy_above_hull_meV_per_atom": 73, "magnetic_order": "antiferromagnetic"}, "notes_on_the_results": {"notes": ["The free electrons' plasma energy is 4.40 eV (3.5 across c and 5.7 along c). The plasmon is given for light polarised along c, where the crystal conducts best. That polarisation's ε₁ first rises through zero at 2.46 eV, but with an ε₂ of 12 that is too damped to count as a plasmon. The lowest zero that is sharp, or has little loss, is the plasmon at 15.84 eV.", "Up to 8 eV, the mean ε₂ of the transitions between bands has local peaks of 59 at 0.7 eV and 14 at 6.4 eV. For light polarised along c, the ε₂ of the transitions between bands is already over 1 at 0.3 eV, the lowest energy that is looked at, so no onset is given. A clear window, in which it stays under 1 just above the plasmon, is looked for only where the plasmon lies under 5 eV.", "At 633 nm, depending on the polarisation, it reflects 63% across c and 58% along c, a contrast of 5 points.", "The absorption of a small sphere of it in water has no strong, clear peak between 0.5 and 5 eV, but rises to 45 μm² per μm³ by 5 eV. The sphere's plasmon needs ε₁ near −3.5 and a small ε₂.", "From 0.40 eV to 1.03 eV, ε₁ is negative for one polarisation and positive for another, and that is the widest of several such stretches. But to count as hyperbolic it has to be larger in size than ε₂ in both, and no such range is 0.05 eV wide. Within that stretch it comes nearest at 0.56 eV, where ε is 25 + 70i across c and −74 + 59i along c."]}, "run_times": {"this_property": ["r²SCAN single point with independent-particle optics (8 atoms, 700 k-points, 175-point k-mesh for the optics, 113 bands, k·p interpolation between the k-points, spin-polarised): 1.8 min on 4 vCPUs (Intel Xeon)."]}}